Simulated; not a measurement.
{"formula": "Ag4TeO5", "space_group": "I4/m", "property": "phonon spectrum", "method": {"name": "harmonic phonons by finite displacements in r²SCAN", "program": "The DFT code for the forces and phonopy 4.13 for the interpolation, with our own scripts for the force constants and sums", "known_error": "In our tests of r²SCAN on insulators without moments, the highest optical frequency at Γ, without any longitudinal shift, was typically 1.3% from the measured one (91 crystals) and the entropy at 298 K 1.2% (62), with nine in ten within about 6 and 4%, but one soft polar mode was 30% too low."}, "notes": ["The force constants are from frozen waves at 8 distinct wavevectors, on a superlattice that is at least 16 Å across.", "The sums over the modes are given whether or not the crystal survives to each temperature, and leave out anharmonicity and thermal expansion.", "An instability between the calculated wavevectors could be missed, as could a weak one to a uniform strain.", "The Debye temperature is that of a Debye spectrum with the same mean frequency, and can lie far from the usual one, which rests on the sound waves.", "The dispersion's lines are in the reciprocal axes of the conventional cell, and run from Γ up to the wave that doubles the primitive cell. A point with * is interpolated, which is least sure for the lowest branches, and can make a real mode imaginary. Without the LO–TO splitting, its longitudinal modes may be too low at ζ = 0, and any interpolated point is less sure.", "Wavevectors q are in the reciprocal axes of the conventional cell. After ≡ comes the shortest equivalent one.", "The values leave out spin–orbit coupling.", "The remaining notes are on the crystal's structure and ground state.", "r²SCAN puts Cu's and Ag's filled d levels too high, so such a compound's gap is typically 0.8 to 1.5 eV too narrow, and can close."], "caution": "Some of these results are doubtful; see the notes after them.", "values": {"has_imaginary_modes": false, "highest_frequency_cm-1": 761, "optical_frequencies_at_gamma_cm-1": [77, 79, 79, 86, 86, 86, 90, 90, 101, 120, 136, 136, 177, 238, 238, 295, 335, 339, 339, 353, 353, 414, 535, 587, 587, 632, 684], "frequencies_at_zone_boundary_cm-1": {"q = (1/2, 0, 1/2)": [40, 46, 58, 68, 70, 73, 81, 88, 96, 109, 112, 114, 132, 145, 181, 188, 192, 269, 334, 341, 360, 397, 407, 413, 445, 538, 566, 588, 592, 757], "q = (1/2, 1/2, 0)": [42, 48, 53, 59, 70, 72, 78, 89, 95, 97, 101, 109, 114, 138, 145, 185, 240, 243, 312, 323, 331, 337, 365, 384, 408, 544, 580, 622, 632, 684], "q = (0, 0, 1) ≡ (1, 0, 0)": [54, 55, 57, 57, 59, 74, 74, 78, 101, 101, 104, 116, 129, 137, 137, 195, 243, 243, 307, 336, 343, 343, 362, 362, 396, 571, 593, 593, 631, 685]}, "dispersion_cm-1": {"(ζ, 0, 0)": {"ζ = 0": [0, 0, 0, 77, 79, 79, 86, 86, 86, 90, 90, 101, 120, 136, 136, 177, 238, 238, 295, 335, 339, 339, 353, 353, 414, 535, 587, 587, 632, 684], "ζ = 1/2*": [35, 40, 60, 63, 69, 75, 76, 83, 84, 99, 106, 111, 115, 136, 140, 188, 241, 241, 311, 319, 345, 348, 355, 364, 409, 545, 589, 606, 632, 684], "ζ = 1": [54, 55, 57, 57, 59, 74, 74, 78, 101, 101, 104, 116, 129, 137, 137, 195, 243, 243, 307, 336, 343, 343, 362, 362, 396, 571, 593, 593, 631, 685]}, "(ζ, ζ, 0)": {"ζ = 0": [0, 0, 0, 77, 79, 79, 86, 86, 86, 90, 90, 101, 120, 136, 136, 177, 238, 238, 295, 335, 339, 339, 353, 353, 414, 535, 587, 587, 632, 684], "ζ = 1/4*": [25, 28, 49, 64, 71, 75, 76, 85, 89, 93, 104, 110, 114, 136, 142, 182, 239, 240, 304, 326, 338, 344, 361, 362, 412, 539, 584, 603, 633, 684], "ζ = 1/2": [42, 48, 53, 59, 70, 72, 78, 89, 95, 97, 101, 109, 114, 138, 145, 185, 240, 243, 312, 323, 331, 337, 365, 384, 408, 544, 580, 622, 632, 684]}, "(0, 0, ζ)": {"ζ = 0": [0, 0, 0, 77, 79, 79, 86, 86, 86, 90, 90, 101, 120, 136, 136, 177, 238, 238, 295, 335, 339, 339, 353, 353, 414, 535, 587, 587, 632, 684], "ζ = 1/2*": [44, 44, 63, 64, 70, 70, 86, 86, 90, 96, 108, 129, 140, 140, 180, 192, 192, 272, 339, 339, 351, 407, 407, 407, 445, 541, 569, 588, 588, 760], "ζ = 1": [54, 55, 57, 57, 59, 74, 74, 78, 101, 101, 104, 116, 129, 137, 137, 195, 243, 243, 307, 336, 343, 343, 362, 362, 396, 571, 593, 593, 631, 685]}}, "density_of_states": {"bin_width_cm-1": 40, "percent_of_modes": [3, 19, 18, 8, 6, 4, 1, 1, 11, 6, 6, 0, 0, 3, 7, 3, 0, 1, 2, 0]}, "mean_frequency_cm-1": 255, "mean_frequency_by_element_cm-1": {"Ag": 91, "Te": 237, "O": 390}, "debye_temperature_of_the_mean_frequency_K": 490, "widest_gap_cm-1": 87, "branch_groups": [{"branches": 18, "range_cm-1": [0, 272], "kinetic_energy_percent": {"Ag": 66, "O": 22, "Te": 12}}, {"branches": 7, "range_cm-1": [295, 447], "kinetic_energy_percent": {"O": 90}}, {"branches": 4, "range_cm-1": [534, 633], "kinetic_energy_percent": {"O": 94}}, {"branches": 1, "range_cm-1": [684, 761], "kinetic_energy_percent": {"O": 98}}], "zero_point_energy_meV_per_atom": 47.5, "vibrational_free_energy_meV_per_atom": {"50 K": 47, "100 K": 42, "200 K": 24, "298 K": -3, "600 K": -125, "1000 K": -345}, "vibrational_entropy_J_per_K_mol_atoms": {"50 K": 4.7, "100 K": 11.7, "200 K": 22.6, "298 K": 30.5, "600 K": 46.3, "1000 K": 58.7}, "isochoric_heat_capacity_J_per_K_mol_atoms": {"50 K": 7.6, "100 K": 12.8, "200 K": 18.4, "298 K": 21.1, "600 K": 23.8, "1000 K": 24.5}, "isochoric_specific_heat_at_298_K_J_per_g_K": 0.331, "mean_on_site_force_constant_N_per_m": {"Ag": 66, "Te": 590, "O": 174}, "rms_displacement_along_one_axis_at_298_K_Å": {"Ag": 0.12, "Te": 0.075, "O": 0.126}, "rms_displacement_along_one_axis_at_0_K_Å": {"Ag": 0.045, "Te": 0.03, "O": 0.064}, "rms_displacement_by_axis_at_298_K_Å": {"Ag": {"c": 0.119, "perpendicular to c": 0.12}, "Te": {"c": 0.059, "perpendicular to c": 0.082}, "O": {"c": 0.112, "perpendicular to c": 0.132}}}, "structure": {"cell": {"a": 8.395, "c": 3.901}, "sites": [["Ag", "8h", 0.142, 0.3822, 0], ["Te", "2a", 0, 0, 0], ["O", "2b", 0, 0, 0.5], ["O", "8h", 0.0848, 0.7866, 0]], "relaxed_in": "r²SCAN", "starting_structure": "a calculated one from the Alexandria database"}, "ground_state": {"method": "r²SCAN", "program": "dft", "energy_above_hull_meV_per_atom": 18, "magnetic_order": "none"}, "notes_on_the_results": {"notes": ["With so small a gap the electrons are smeared by 0.15 eV, as a metal's are, which can put some of them across it.", "The band gap in r²SCAN is too small for Born charges, so the LO–TO splitting is left out near Γ, and the top of each band of modes may be too low. So may the highest frequency, and any gap between the bands may be too wide or not be real.", "The zone's boundary is listed only where a wave doubles the cell. The softest mode there has 75% of its kinetic energy on Ag and 25% on O, and moves the atoms mostly perpendicular to c. O moves furthest.", "The remaining notes are on the crystal's structure and ground state.", "Another structure of this formula, one from the Materials Project in space group C2/c, lies 8 meV per atom below the crystal."]}, "run_times": {"this_property": ["r²SCAN single point (10 atoms, 648 k-points): 19 s on 4 vCPUs (AMD EPYC).", "r²SCAN single point, 80 runs: from 19 s (10 atoms, 648 k-points) to 6.7 min (60 atoms, 108 k-points) on 16 vCPUs (AMD EPYC), summing to 2.9 h.", "phonopy, phonon spectrum and thermal properties from given force constants (10 atoms): 3 s on 4 vCPUs (Intel Xeon).", "phonopy, phonon density of states from given force constants (10 atoms): 2 s on 4 vCPUs (Intel Xeon).", "phonopy, phonon dispersion from given force constants (10 atoms): 2 s on 4 vCPUs (Intel Xeon).", "Together these used 46 vCPU-hours."]}}